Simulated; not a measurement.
{"material": "amorphous Si₂₆Ge₂₄Te₂₆Se₂₄", "nominal_atomic_percent": {"Ge": 24.0, "Se": 24.0, "Si": 26.0, "Te": 26.0}, "how_its_cells_were_made": "A learned potential (a NEP) cooled 6 melts of about 100 atoms (starting temperature 1200 K) at 0.7 K/ps, under 0.3 GPa, and another, PET-MAD, annealed them. VASP, in r²SCAN+rVV10 without spin, then relaxed each glass's atoms and volume at 0 K. The melts were cooled under a load, which was chosen to bring six trial glasses near their measured densities. So fast a quench leaves more disorder than a real glass has, and the composition may really crystallise or unmix.", "cell": "Number 5 of 6. One cell's values scatter about the glass's.", "atoms_in_the_cell": {"Ge": 24, "Se": 24, "Si": 26, "Te": 26}, "structure": {"method": "A learned potential's quench, last relaxed in r²SCAN+rVV10 by our DFT code.", "cubic_cell_side_angstrom": 14.395, "positions_angstrom": {"Ge": [[12.55, 0.56, 11.86], [2.73, 1.03, 4.61], [5.86, 0.08, 1.12], [5.98, 2.29, 7.24], [12.51, 3.15, 1.53], [3.53, 7.8, 6.33], [6.55, 1.6, 3.02], [4.96, 13.18, 6.05], [2.82, 1.43, 8.59], [9.55, 1.05, 0.09], [5.2, 8.91, 4.66], [11.56, 12.43, 3.76], [9.57, 6.95, 8.23], [5.22, 1.05, 5.16], [2.74, 12.33, 5.54], [2.33, 14.01, 2.56], [4.85, 12.97, 8.61], [8.93, 4.7, 1.93], [4.13, 10.92, 14.36], [8.42, 14.01, 9.62], [4.8, 4.42, 7.77], [0.65, 4.46, 8.32], [0.83, 5.08, 5.8], [5.23, 12.12, 1.93]], "Se": [[8.04, 12.86, 12.96], [13.23, 5.19, 2.57], [3.6, 7.69, 12.16], [0.08, 1.94, 12.94], [11.39, 4.23, 6.32], [13.5, 8.63, 1.28], [2.63, 7.55, 2.25], [0.0, 13.95, 1.9], [13.35, 9.02, 11.68], [9.4, 2.81, 9.29], [5.14, 4.67, 2.22], [10.84, 2.45, 12.6], [8.73, 14.3, 7.14], [13.53, 11.8, 8.06], [13.62, 11.15, 4.32], [7.58, 6.09, 9.76], [6.83, 9.24, 12.08], [1.71, 10.64, 10.67], [1.73, 10.5, 14.28], [4.62, 12.41, 12.29], [6.68, 5.66, 13.16], [1.08, 7.73, 6.03], [10.23, 9.94, 13.32], [10.5, 11.68, 5.92]], "Si": [[11.51, 5.9, 9.45], [14.18, 6.86, 11.71], [5.97, 6.49, 8.29], [13.88, 6.3, 9.44], [6.71, 11.47, 11.69], [8.41, 2.14, 7.31], [6.86, 4.36, 0.66], [11.4, 3.72, 8.57], [12.79, 5.63, 13.17], [12.47, 6.59, 0.93], [10.03, 1.67, 3.85], [9.45, 3.25, 5.51], [3.14, 12.45, 10.32], [0.77, 10.33, 8.58], [3.7, 5.93, 0.99], [14.29, 8.15, 8.01], [5.02, 7.06, 13.86], [1.27, 8.31, 0.51], [11.03, 8.72, 11.57], [10.22, 2.71, 1.79], [1.68, 6.86, 13.07], [12.8, 3.27, 13.55], [13.75, 1.52, 2.83], [12.5, 10.75, 6.22], [10.23, 12.13, 12.49], [5.8, 9.22, 14.15]], "Te": [[2.94, 3.99, 9.68], [1.34, 2.95, 3.51], [6.97, 7.79, 6.39], [7.01, 11.55, 9.17], [7.03, 2.13, 13.87], [3.79, 7.63, 8.93], [6.97, 10.06, 1.81], [1.08, 14.16, 6.22], [2.06, 4.56, 14.03], [8.14, 5.08, 4.42], [3.54, 5.05, 5.55], [13.53, 2.36, 8.94], [6.51, 11.27, 5.42], [8.49, 14.14, 3.33], [1.73, 0.06, 10.65], [9.84, 9.3, 9.5], [12.24, 0.75, 4.77], [2.98, 10.52, 7.35], [10.6, 6.14, 11.92], [9.98, 7.05, 1.2], [5.41, 1.05, 9.53], [2.58, 11.39, 3.15], [3.31, 0.48, 0.38], [11.97, 13.22, 13.94], [12.18, 8.27, 6.63], [10.77, 12.77, 10.13]]}}, "density": {"method": "The volume that VASP's r²SCAN+rVV10 gave after the learned potential's quench.", "known_error": "It was about 4% under the measured density in 32 chalcogenide glasses and films.", "g_per_cm3": 4.28}, "thermal_conductivity": {"method": "Calculated by the harmonic theory of Allen and Feldman, in r²SCAN+rVV10 without spin, by our plane-wave PAW DFT code. That relaxed the cell's atoms again at its volume, to 0.003 eV/Å, and found its force constants by perturbation theory, at 300 eV and Γ. They were interpolated to 4×4×4 wavevectors, with the long-ranged forces of the Born charges. A mode's diffusivity sums its couplings to the others by the heat flux, and we gave that sum's delta function a Gaussian's standard deviation of 0.45 meV, which is four spacings of the lower half of the modes. The modes have Bose–Einstein statistics, and the structure is frozen at every temperature. Anharmonicity, the long free paths of sound waves, any electrons' heat and a film's interfaces are left out.", "known_error": "It usually reads low, and it failed its check on changes. For about 35 chalcogenide glasses and films at room temperature, it gave a median of about 0.75 of the measured value, and 0.6 to 1.15 for eight in ten. Most bulk selenides read about 0.7, as did Ge₂Sb₂Te₅, the best-measured film, while one laboratory's films and two Te-rich glasses mostly read high. It followed the changes among bulk Ge–Ga–Se glasses, but among like tellurides it did worse than assuming none. Other temperatures are unchecked, and many such glasses soften or crystallise below 600 K.", "at_300_k_w_per_m_k": 0.157, "along_x_y_and_z_at_300_k_w_per_m_k": [0.184, 0.161, 0.126], "by_temperature_w_per_m_k": {"100 K": 0.139, "150 K": 0.149, "200 K": 0.153, "250 K": 0.156, "300 K": 0.157, "400 K": 0.158, "500 K": 0.159, "600 K": 0.16}}, "dielectric_response": {"method": "Perturbation theory in r²SCAN+rVV10 by our DFT code, on one shifted k-point, with the ions' part from the harmonic modes at Γ. One soft mode can dominate that part in a cell.", "known_error": "These weren't checked against measurements, and defect levels in a quenched cell's gap can inflate them. In 99 chalcogenide cells the electronic constant was a median 6% above that of a method in VASP, and the static one 9%. In this cell, the program warned that the k-points may be too few for this response.", "electronic_dielectric_constant": 9.84, "static_dielectric_constant": 13.8, "mean_born_charges_e": {"Ge": 1.35, "Se": -1.65, "Si": 1.55, "Te": -1.27}}, "run_times": ["r²SCAN+rVV10 relaxation, perturbation theory with a field and Allen–Feldman sums in our DFT code (100 atoms): 1,013 s on 16 vCPUs (AMD EPYC)."]}